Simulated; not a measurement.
{"formula": "BaZn2Si2O7", "space_group": "Cmcm", "property": "core-level shift in X-ray photoemission", "of": {"line": "O 1s", "reference": "IrO₂, in space group 136"}, "method": {"name": "r²SCAN without spin–orbit coupling, with a core electron taken out of one atom in a supercell of 96 atoms, and the valence electrons relaxed (ΔSCF). Our own script subtracts the reference crystal's result", "program": "VASP 6.6.1, with our DFT code and pydefect 0.10.1 for a charged supercell's images", "known_error": "In our tests on 16 lines of oxides with a gap, 11 shifts were 0.4 to 1.5 eV above the measured ones, by 1.1 on average, and the others, which were Ti's and those of the narrow-gap Bi₂O₂Se, were up to 0.8 below them."}, "notes": ["The hole leaves the supercell charged. The screening part includes a correction of +0.63 eV for its periodic images, with the electrons' permittivity of 2.8 to 3.0 that our DFT code gives in r²SCAN.", "Counted from the valence band's top, as the known error's measurements of such crystals are too, a shift tells as much of that top as of the atom's charge. Counted from the Fermi level, as most spectra are, the line would lie higher by up to that top's real distance from the conduction band. The top is r²SCAN's, whose error differs between kinds of state, so a small shift between two crystals with unlike tops may be the functional's.", "The sites of O are numbered as the structure lists them, and a value without a site is the mean over its atoms.", "A positive shift is a higher binding energy than the reference's. The initial-state part is from the level's depth in the ground state, and the screening part is positive where the hole is screened less well than in the reference. Satellites, vibrations and surfaces are left out.", "The level's depth is from the crystal's own cell, and the screening part from two runs of the supercell with the same settings, with the hole and without. There the hole's atom is a species of its own, and the others may have softer PAW files.", "The reference was calculated at its measured structure.", "The remaining notes are on the crystal's structure and ground state.", "The gap in r²SCAN is typically 20 to 30% too narrow, by our tests."], "values": {"binding_energy_from_the_valence_band_top_eV": 529.13, "binding_energy_shift_eV": -0.87, "initial_state_part_eV": -3.39, "screening_part_eV": 2.52, "binding_energy_from_the_valence_band_top_by_site_eV": {"O1": 530.13, "O2": 529.35, "O3": 528.77}, "binding_energy_shift_by_site_eV": {"O1": 0.13, "O2": -0.65, "O3": -1.23}, "initial_state_part_by_site_eV": {"O1": -2.65, "O2": -3.07, "O3": -3.74}, "screening_part_by_site_eV": {"O1": 2.78, "O2": 2.42, "O3": 2.51}, "counted_from": "the valence band's top", "reference_counted_from": "the Fermi level"}, "structure": {"cell": {"a": 12.96, "b": 7.838, "c": 6.625}, "sites": [["Ba", "4c", 0, 0.2335, 0.25], ["Zn", "8e", 0.2747, 0, 0], ["Si", "8g", 0.1187, 0.7962, 0.25], ["O", "4c", 0, 0.881, 0.25], ["O", "8g", 0.1929, 0.9663, 0.25], ["O", "16h", 0.1317, 0.3104, 0.5445]], "relaxed_in": "r²SCAN", "starting_structure": "a calculated one from the Materials Project"}, "ground_state": {"method": "r²SCAN", "program": "our DFT code", "energy_above_hull_meV_per_atom": 0, "magnetic_order": "none"}, "notes_on_the_results": {"notes": ["The remaining notes are on the crystal's structure and ground state.", "The crystal's relaxation began in space group Cmc2_1 with 24 atoms in the primitive cell, and ended within 0.03 Å of the higher symmetry of space group Cmcm."]}, "run_times": {"this_property": ["Our DFT code, r²SCAN DFPT permittivity and Born charges with their ground state (24 atoms, 36 k-points, further k-points of its own for the field's response): 21 s on 16 vCPUs (AMD EPYC).", "pydefect, image-charge correction: 2 s on 4 vCPUs (AMD EPYC).", "Its runs, timed or not, include those on its reference."]}}